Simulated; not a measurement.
{"formula": "BaB2Se6", "space_group": "Cmce", "property": "self-trapping of a carrier as a small polaron", "of": {"carrier": "hole"}, "method": {"name": "r²SCAN supercell at one k-point, searched from several distortions in PBEsol, with the carrier's self-interaction avoided by taking its energy from an orbital of the distorted, neutral cell and its forces from a run with a twentieth of it, and corrected for the cell's size", "program": "VASP 6.6.1, with our DFT code for the permittivities, and pydefect 0.10.1 for the correction", "known_error": "In 34 cases in oxides and halides, of which only three were free holes, it agreed with measurement on whether a carrier traps itself."}, "notes": ["The supercell has 54 atoms, and its images lie 10.5 Å apart. In that cell, at one mean-value k-point, away from Γ, VASP relaxed five starting distortions with PBEsol, and then with r²SCAN the two lowest that stayed localised. In r²SCAN, at that k-point, the undistorted cell's highest filled orbital is 95% on Se, counting only what lies within spheres about the atoms. The hole's level is the energy of the highest filled orbital of the distorted, neutral cell.", "Spin–orbit coupling is left out, which on Se could change the trapping energy by a tenth of an eV or more.", "The remaining notes are on the crystal's structure and ground state.", "The gap in r²SCAN is typically 20 to 30% too narrow, by our tests."], "caution": "Some of these results are doubtful; see the notes after them.", "structure": {"cell": {"a": 11.398, "b": 7.715, "c": 10.515}, "sites": [["Ba", "4a", 0, 0, 0], ["B", "8d", 0.3867, 0, 0], ["Se", "8f", 0, 0.0993, 0.3634], ["Se", "16g", 0.208, 0.1853, 0.5921]], "relaxed_in": "r²SCAN", "starting_structure": "a measured one from the Crystallography Open Database"}, "values": {"trapping_energy_eV": null}, "ground_state": {"method": "r²SCAN", "program": "our DFT code", "energy_above_hull_meV_per_atom": 4, "magnetic_order": "none"}, "notes_on_the_results": {"notes": ["The numbers below aren't settled, and the hole may not be trapped at all, since it is spread over many atoms, and bound only by the correction for the cell's size.", "A localised hole gains only 0.05 eV over a free one at the valence-band top, which is too little to tell whether it traps itself. Its level lies 0.44 eV above that edge, and the distortion costs 0.39 eV of that.", "19% of its orbital is on one Se, with 45% in all on three more Se, up to 5.3 Å away. The first Se's bond to B, of 2.03 Å, lengthens by 0.01 Å, its bond to Se, of 2.38 Å, shortens by 0.03 Å, and its 2 bonds to Ba, of 3.51 to 3.77 Å, lengthen by between 0.06 and 0.34 Å. The Se moves 0.20 Å relative to those neighbours.", "These energies already include pydefect's correction for the cell's small size, mostly for the ions' polarisation beyond it. It lowers the hole's energy by 0.19 eV and deepens its level by 0.36 eV, but those parts depend on the supercell, and only the totals belong to the crystal. The correction uses a high-frequency permittivity of 5.1 to 6.2 by axis, and a static permittivity taken as 10.9 to 18.0 by axis. In our DFT code's perturbation theory with r²SCAN a polar vibration is too near zero in frequency to fix the permittivity, and that vibration is taken as real and very soft.", "Hopping barrier: 0.00 eV, too small to resolve, since the hole's energy is about as low at a hop's midpoint as at its ends. Four kinds of hop between equivalent sites were calculated. On the easiest route across the crystal, the hardest hop moves the hole 2.38 Å, counted between the atoms that hold most of it. Tunnelling is left out. Hops by way of the other kinds of Se site weren't calculated, and may be easier. In our tests on holes in halides this method's barriers were on average 0.1 eV below measured ones, and at worst 0.3 below, and their order was no guide to the measured order."]}, "run_times": {"this_property": ["Our DFT code, r²SCAN single point, 2 runs (18 atoms): 11 s (24 k-points) and 25 s (96 k-points) on 4 vCPUs (AMD EPYC).", "Our DFT code, r²SCAN DFPT Γ-point phonons, permittivity and Born charges with their ground state (18 atoms, 32 k-points, further k-points of its own for the field's response): 1.8 min on 16 vCPUs (AMD EPYC).", "Our DFT code, r²SCAN DFPT Γ-point phonons with their ground state (18 atoms, 144 k-points): 2.5 min on 16 vCPUs (AMD EPYC).", "pydefect, finite-size charge corrections, 12 runs: 2 to 4 s each on 4 vCPUs, summing to 36 s."]}}